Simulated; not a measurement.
{"formula": "InBr3", "space_group": "R-3", "property": "point defect", "of": {"defect": "Dy on In's site"}, "method": {"name": "r²SCAN+rVV10 supercell at one k-point, searched from several starting structures in PBEsol, corrected for its size, and set against HSE06's band edges, with the 4f electrons of Dy held in the core, as many as Dy³⁺ has", "program": "VASP 6.6.1, with our DFT code for the band edges and the permittivity, and pydefect 0.10.1 for the correction", "known_error": "This sort of defect wasn't checked systematically, but donors' levels deeper than 0.1 eV were 0.4 eV from measured ones on average, and anion vacancies' 0.6 eV; any level at which the 4f shell of Dy gains or loses an electron is missing, and so is any charge that needs one; formation energies were 0.5 eV off for Schottky and Frenkel pairs, nearly all in halides, and a like calculation of neutral oxygen vacancies was 0.8 eV off."}, "notes": ["Charges from +2 to −2 were calculated, in a supercell of 48 atoms whose images lie 12.0 Å apart. There, at one mean-value k-point, away from Γ, VASP relaxed 13 defect structures with PBEsol, and then, with r²SCAN+rVV10, the best at each charge that the defect held. A relaxation stops, often at its first step in the second functional, once it is predicted to gain under 4 meV more in the first or 8 meV in the second, and that gain is counted. One that runs out of steps may have up to 50 meV left. The size correction (after Kumagai and Oba) uses a static permittivity of 4.3 to 8.5 by axis.", "The competing phases have Dy only as trivalent, so a real phase with another valence could raise the defect's least cost.", "The 4f electrons of Dy are held in the core, so any band edge, level or trapping that they would bring is left out.", "Br₂ is taken as no richer than at 1000 K and 1 bar, and all else is at 0 K.", "An electron that might trap itself beside it wasn't sought. Only the nearest neighbours are listed, so longer bonds may be left out. HSE06 often makes so wide a gap too narrow, by a few tenths of an eV or, in the widest, by over 2 eV, so levels may lie further from one edge or both than is given, and one just inside the true gap may be missed. The edges' error also passes into the formation energies of charged states, and of those with a shallow or localised carrier.", "The remaining notes are on the crystal's structure and ground state.", "The gap of a halide in r²SCAN+rVV10 is typically 25 to 35% too narrow, by our tests."], "caution": "Some of these results are doubtful; see the notes after them.", "values": {"host_band_gap_eV": 3.81, "stable_charges": [0], "transition_levels": [], "formation_energy_with_fermi_level_at_valence_band_top_eV": {"0": 0.11, "-1": 3.96, "-2": 7.92}, "formation_energy_with_fermi_level_in_mid_gap_eV": 0.11, "growth_for_these_energies": {"favours_the_defect": "most", "chemical_potentials_from_elements_at_0_K_eV": {"Dy": -4.73, "In": -0.23}, "in_equilibrium_with": ["solid DyBr₃ (structure by analogy)"]}}, "structure": {"cell": {"a": 6.721, "c": 18.9}, "sites": [["In", "6c", 0, 0, 0.1662], ["Br", "18f", 0.0011, 0.3467, 0.418]], "relaxed_in": "r²SCAN+rVV10", "starting_structure": "a calculated one from the Open Quantum Materials Database"}, "ground_state": {"method": "r²SCAN+rVV10", "program": "our DFT code", "energy_above_hull_meV_per_atom": 0, "magnetic_order": "none"}, "notes_on_the_results": {"notes": ["Aligned by the mean electrostatic potential, HSE06's valence-band top lies 0.45 eV below r²SCAN+rVV10's, and its conduction-band bottom 0.19 eV above r²SCAN+rVV10's, whose gap is 3.17 eV with the supercell's settings. Unless it is said below, a deep level stays put while those edges move, so its depth changes by that edge's shift.", "No negative state was found to be stable in the gap (though the crossing (0/−1) lies only 0.04 eV inside the conduction band).", "At a charge of 0, it has 6 Br at 2.77 Å, where In had 6 Br at 2.69 Å. At a charge of +1 the defect has the localised hole. It is shared by two Br, which close from 3.87 to 3.05 Å and hold 47% of its orbital each.", "At a charge of −2 it or the atoms near it can rearrange, but the best such structure that was found misses being stable by 0.20 eV where it comes nearest: it has 6 Br at 2.68 to 2.88 Å, where In had 6 Br at 2.69 Å.", "The following capture's numbers are only for information, and aren't settled, since the energy of one of its two charges isn't. At a charge of +1 the defect can capture an electron from the conduction-band bottom, which frees 3.25 eV. The atoms then move, by 8.1 amu^½ Å in mass-weighted distance, and give 1.23 eV to phonons, so the emission peaks at 2.03 eV. Of that relaxation, 0.20 eV is the correction for the cell's size, mostly for the ions' polarisation beyond it. The motion and its forces are only those within the cell. By the forces that set off that motion, the phonons' mean energy is 17 meV, and so the Huang–Rhys factor is 73. That makes the band 0.34 eV wide at half its height in the cold, and 0.60 eV at 300 K. The two states' parabolas cross 0.84 eV up, which is the classical barrier to capture without light. Any error in HSE06's gap passes into these energies.", "A hole traps itself beside it by 0.55 eV, and in the perfect crystal by 0.57 eV, so the defect hardly binds it, and the energy and levels at a charge of +1 aren't counted.", "These numbers aren't settled, and are only for information. With the Fermi level at the valence-band top, the formation energy came out at −0.44 eV at a charge of +1. A localised carrier's energy is from an orbital of the distorted cell without it, and moves with its band edge from r²SCAN to HSE06. Counted from the valence-band top, the runs put the level (+1/0) at 0.55 eV."]}, "run_times": {"this_property": ["Our DFT code, r²SCAN single point, 2 runs (8 atoms): 6 s (50 k-points) and 9 s (196 k-points) on 4 vCPUs (Intel Xeon).", "Our DFT code, r²SCAN single point with band energies, 4 runs (8 atoms): from 6 s (50 k-points, bands at 18 k-points) to 8 s (50 k-points, bands at 41 k-points) on 4 vCPUs (Intel Xeon), summing to 27 s.", "Our DFT code, HSE06 single point with band energies (8 atoms, 25 k-points, bands at 5 k-points): 52 s on 16 vCPUs (Intel Xeon).", "Our DFT code, r²SCAN DFPT Γ-point phonons, permittivity and Born charges with their ground state (8 atoms, 50 k-points, further k-points of its own for the field's response): 34 s on 16 vCPUs (Intel Xeon).", "pydefect, finite-size charge corrections, 18 runs: 2 to 4 s each on 4 vCPUs (AMD EPYC), summing to 48 s.", "Its runs, timed or not, include those on the perfect crystal, and any on an element, but not those behind its hull of competing phases."]}}